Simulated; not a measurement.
{"formula": "Tl3VO4", "space_group": "Imm2", "property": "Pockels effect", "method": {"name": "r²SCAN perturbation theory for χ⁽²⁾, the Raman tensors, the Born charges and the vibrations at Γ, in a clamped cell at 0 K and at low optical frequency", "program": "The DFT code, with our own scripts for combining those by Veithen, Gonze and Ghosez's formula", "known_error": "In our tests on ten bulk crystals with gaps over 1.5 eV in r²SCAN, a main entry was typically 16% from the measured one and 0.6 to 1.3 times it, but three or four times off against films of AlN and GaN, and other entries were rougher."}, "notes": ["r is in Voigt's notation, with x, y and z along a, b and c. Symmetry gives the entries that aren't listed, and all change sign in the inverted crystal.", "Each largest value is over all polarisations of the light and directions of the field. The field's sense, which isn't given, is the one that makes r positive, and its parts' signs follow that.", "A field E changes the refractive index n by −n³rE/2.", "The tests that give the known error had no compound of Tl.", "The values leave out spin–orbit coupling.", "The remaining notes are on the crystal's structure and ground state.", "A real form can lie above another if it is made at high pressure or temperature. DFT can also misrank two forms, as r²SCAN puts rutile above anatase, and hcp Co above bcc.", "In our tests on thirteen oxides of pentavalent V, the gap in r²SCAN was from 13% narrower than the measured one to 30% wider, and more often wider.", "With spin–orbit coupling a gap in r²SCAN is usually too narrow, so it needn't be nearer the real one than the gap without."], "values": {"largest_r_pm_per_V": 1.52, "largest_n3r_pm_per_V": 18.6, "largest_n3r_over_the_permittivity_along_the_field_pm_per_V": 1.39, "of_the_largest_r": {"light_polarised": "along b", "field": "along c", "electrons_part_pm_per_V": -0.64, "ions_part_pm_per_V": 2.17, "clamped_permittivity_along_the_field": 13.4, "vibrations_that_give_most": [{"frequency_cm-1": 133, "part_pm_per_V": 2.1, "kinetic_energy": "45% on O, 38% on V and 17% on Tl"}]}, "r_pm_per_V": {"r23": 1.52, "r42": -1.48, "r33": -1.3, "r13": 1.02, "r51": -0.58}, "electrons_parts_pm_per_V": {"r23": -0.64, "r42": -0.7, "r33": -0.17, "r13": 0.35, "r51": 0.38}, "ions_parts_pm_per_V": {"r23": 2.17, "r42": -0.78, "r33": -1.13, "r13": 0.67, "r51": -0.96}, "refractive_indices_for_light_polarised": {"along a": 2.317, "along b": 2.305, "along c": 2.216}}, "structure": {"cell": {"a": 5.881, "b": 8.235, "c": 6.497}, "sites": [["Tl", "2a", 0, 0, 0], ["Tl", "4d", 0, 0.2351, 0.4724], ["V", "2b", 0, 0.5, 0.9577], ["O", "4c", 0.2545, 0, 0.311], ["O", "4d", 0, 0.3289, 0.1058]], "relaxed_in": "r²SCAN", "starting_structure": "a calculated one from the Materials Project"}, "ground_state": {"method": "r²SCAN", "program": "dft", "energy_above_hull_meV_per_atom": 7, "magnetic_order": "none"}, "notes_on_the_results": {"notes": ["The electrons' response keeps r²SCAN's own gap, which is about 2.8 eV on its k-mesh, though a mesh can miss the band edges. The cell is clamped, as above its acoustic resonances, so the part that a piezoelectric strain adds is left out.", "The product n³r is largest for about the same light and field as r.", "The ratio of n³r to the clamped permittivity along the field is largest for about the same light and field as r.", "The remaining notes are on the crystal's structure and ground state.", "The crystal lies 7 meV per atom above another structure of this formula, one from our own calculations in space group P6_3."]}, "run_times": {"this_property": ["r²SCAN DFPT Raman tensors and χ⁽²⁾ with their ground state (8 atoms, 4×4×4 k-mesh, further k-points of its own for the field's response): 49 s on 16 vCPUs (AMD EPYC).", "r²SCAN DFPT Γ-point phonons, permittivity and Born charges with their ground state (8 atoms, 108 k-points, further k-points of its own for the field's response): 24 s on 16 vCPUs (AMD EPYC).", "r²SCAN DFPT Γ-point phonons with their ground state (8 atoms, 384 k-points): 49 s on 16 vCPUs (AMD EPYC).", "Together these used 33 vCPU-minutes."]}}